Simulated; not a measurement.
{"formula": "Ca3Rh", "space_group": "Cmcm", "property": "electric field gradients and quadrupole couplings", "method": {"name": "r²SCAN+rVV10", "program": "dft", "known_error": "In our tests on 74 crystals, 83 quadrupole couplings of various elements lay typically 10% from the measured ones, and within 25% four times in five, though small ones can be far off."}, "notes": ["The gradients are for atoms at rest. Vzz is the tensor's principal value of largest size. A coupling is the size of eQVzz/h, for the isotope's tabulated quadrupole moment Q (Stone, IAEA, INDC(NDS)-0833, 2021). A site's number counts its element's sites in the structure's order."], "caution": "Some of these results are doubtful; see the notes after them.", "values": {"sites": {"Ca1": {"Vzz_1e21_V_per_m2": 2.24, "asymmetry": 0.3, "Vzz_axis": "along c", "isotope": "43Ca", "quadrupole_coupling_size_MHz": 2.21, "highest_NQR_line_MHz": 0.469}, "Ca2": {"Vzz_1e21_V_per_m2": 1.69, "asymmetry": 0.41, "Vzz_axis": "at 77° to its shortest bond (to Rh)", "isotope": "43Ca", "quadrupole_coupling_size_MHz": 1.66, "highest_NQR_line_MHz": 0.351}, "Rh": {"Vzz_1e21_V_per_m2": 1.71, "asymmetry": 0.46}}}, "structure": {"cell": {"a": 4.034, "b": 12.504, "c": 9.378}, "sites": [["Ca", "4c", 0, 0.083, 0.25], ["Ca", "8f", 0, 0.3496, 0.069], ["Rh", "4c", 0, 0.7452, 0.25]], "relaxed_in": "r²SCAN+rVV10", "starting_structure": "a calculated one from the Alexandria database"}, "ground_state": {"method": "r²SCAN+rVV10", "program": "dft", "energy_above_hull_meV_per_atom": 12, "magnetic_order": "none"}, "notes_on_the_results": {"notes": ["At Rh, a coarser mesh of k-points may change the gradient by up to a quarter, or by 0.04 × 10²¹ V/m² where it is small.", "The remaining notes are on the crystal's structure and ground state.", "The crystal lies 12 meV per atom above another structure of this formula, one built by analogy with a form of Eu₃Rh, in space group Pnma."]}, "run_times": {"this_property": ["r²SCAN+rVV10 single point with electric field gradients, 2 runs (8 atoms): 14 s (864 k-points) and 24 s (1,800 k-points) on 16 vCPUs (AMD EPYC)."]}}